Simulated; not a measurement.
{"formula": "Hg11Ga4P4Cl16", "space_group": "C2/m", "property": "relaxed structure and formation energy", "method": {"name": "r²SCAN+rVV10", "program": "dft"}, "notes": ["A learned potential took the relaxation's first steps, and DFT finished it. No distortion of lower symmetry was looked for, except any that an order of spins or orbitals brings, so the crystal may be unstable against one.", "The values with spin–orbit coupling rest on a further run, with no atom moved. All the others leave it out.", "The hull is built from a list of measured and predicted phases of these elements, in the same method. Most of those were relaxed by a learned potential and then loosely by DFT, which in a few left the potential's cell as it was.", "A label such as Hg1 counts that element's sites, in the structure's order.", "Our list of phases has no other structure of this formula, so none was compared.", "The gap in r²SCAN+rVV10 is typically 20 to 30% too narrow, by our tests."], "caution": "Some of these results are doubtful; see the notes after them.", "structure": {"cell": {"a": 12.682, "b": 7.288, "c": 22.267, "beta": 102.16}, "sites": [["Hg", "2a", 0, 0, 0], ["Hg", "4i", 0.0058, 0, 0.1176], ["Hg", "4i", 0.2044, 0, 0.2844], ["Hg", "4i", 0.4611, 0, 0.4417], ["Hg", "8j", -0.0454, 0.2508, 0.279], ["Ga", "4i", 0.2522, 0, 0.6143], ["Ga", "4i", 0.3183, 0, 0.1156], ["P", "4i", 0.0219, 0, 0.2306], ["P", "4i", 0.3914, 0, 0.3309], ["Cl", "4i", 0.0778, 0, 0.5824], ["Cl", "4i", 0.2883, 0, 0.7154], ["Cl", "4i", 0.2812, 0, 0.0168], ["Cl", "4i", 0.5071, 0, 0.8466], ["Cl", "8j", 0.2483, 0.2592, 0.8457], ["Cl", "8j", 0.1745, 0.253, 0.4147]], "relaxed_in": "r²SCAN+rVV10", "before_relaxation": {"source": "a measured one from the Crystallography Open Database", "space_group": "C2/m", "cell": {"a": 12.762, "b": 7.353, "c": 22.04, "beta": 100.32}, "sites": [["Hg", "2a", 0, 0, 0], ["Hg", "4i", 0.0383, 0, 0.1189], ["Hg", "4i", 0.2552, 0, 0.281], ["Hg", "4i", 0.4783, 0, 0.4409], ["Hg", "8j", 0.0057, 0.2495, 0.2802], ["Ga", "4i", 0.2124, 0, 0.6162], ["Ga", "4i", 0.3691, 0, 0.112], ["P", "4i", 0.0742, 0, 0.2312], ["P", "4i", 0.4381, 0, 0.3281], ["Cl", "4i", 0.04, 0, 0.5841], ["Cl", "4i", 0.2439, 0, 0.7165], ["Cl", "4i", 0.339, 0, 0.0138], ["Cl", "4i", 0.462, 0, 0.8484], ["Cl", "8j", 0.1972, 0.2637, 0.8481], ["Cl", "8j", 0.217, 0.2573, 0.4152]]}}, "values": {"formation_energy_eV_per_atom": -0.875, "energy_above_hull_meV_per_atom": 0, "cohesive_energy_eV_per_atom": 2.46, "band_gap_eV": 2.25, "gap_is_direct": false, "least_direct_gap_eV": 2.58, "density_g_per_cm3": 5.24, "volume_Å3_per_atom": 28.74, "magnetic_order": "none", "formation_energy_with_spin_orbit_eV_per_atom": -0.88, "band_gap_with_spin_orbit_eV": 2.33, "least_direct_gap_with_spin_orbit_eV": 2.64, "dimensions_of_bonding": 3, "is_polar": false, "nearest_neighbours_Å": {"Ga–Cl": 2.15, "Hg–P": 2.37, "Hg–Hg": 2.58}, "neighbours": {"Hg1": "2 Hg at 2.60 Å (180° apart)", "Hg2 and Hg4": "1 P at 2.44 to 2.48 Å and 1 Hg at 2.58 to 2.60 Å (P–Hg–Hg 177 to 179°)", "Hg3 and Hg5": "2 P at 2.37 to 2.38 Å (176 to 178° apart)", "Ga1 and Ga2": "4 Cl at 2.15 to 2.20 Å [GaCl₄ tetrahedron, angles 106 to 112°]", "P1 and P2": "4 Hg at 2.37 to 2.48 Å", "Cl1, Cl2, Cl3, Cl4, Cl5 and Cl6": "1 Ga at 2.15 to 2.20 Å"}, "shortest_distances_of_other_pairs_Å": {"Hg–Ga": 3.97}, "lowest_mixture_of_other_formulas": [{"formula": "Hg3Ga2Cl8", "space_group": "P2_1/c", "share_of_atoms": 0.686, "formation_energy_eV_per_atom": -1.105, "structure_is_from": "the Materials Project"}, {"formula": "Hg2P3Cl", "space_group": "C2/c", "share_of_atoms": 0.211, "formation_energy_eV_per_atom": -0.312, "structure_is_from": "the Materials Project"}, {"formula": "Hg", "share_of_atoms": 0.086}, {"formula": "GaP", "space_group": "F-43m", "share_of_atoms": 0.018, "formation_energy_eV_per_atom": -0.515, "structure_is_from": "the Materials Project"}], "energy_above_that_mixture_meV_per_atom": -43}, "measured": ["Measured at an unlisted temperature: a = 12.762 Å, b = 7.353 Å, c = 22.040 Å and β = 100.32° (Jiang et al., Dalton Transactions, 2013; COD 7023549). The relaxed volume is 1.1% smaller. In the measured cell, the relaxed fractional coordinates put the farthest atom 0.75 Å from its measured place.", "Measured: volume 29.07 Å³/atom (293 K, diffraction)."], "notes_on_the_results": {"notes": ["The crystal's relaxation moved far from the starting structure.", "The formation energy is relative to solid Hg, α-Ga, black P (measured enthalpies usually start from red P or else from white P, which lies higher) and Cl₂ molecules.", "No moments survive from a start with parallel spins.", "The band gap is indirect, from the zone-boundary point k = (0.5, 0.5, 0) to the zone-boundary point k = (0, 0, 0.5). The least direct gap lies at the zone-boundary point k = (0, 0, 0.5). Here k is in the reciprocal axes of the conventional cell."], "on_the_method": {"known_error": "On compounds with a large volume per atom in our tests, it missed measured formation enthalpies by 0.06 eV per atom and volumes by 1.7% on average. Its competing phases and elements may have used any of our builds. Put on one zero, their energies agreed within 0.13 meV per atom in nine of ten, but about one magnetic run in fifty ended in another state."}}, "run_times": {"relaxation_and_ground_state": ["The learned potential PET-MAD, first guess at the structure, which DFT may not use (35 atoms): 15 s on 4 vCPUs (AMD EPYC).", "r²SCAN+rVV10 single point, 2 runs (35 atoms, 9 k-points): 12 s and 16 s (spin-polarised) on 16 vCPUs (AMD EPYC).", "r²SCAN+rVV10 relaxation, 2 runs (35 atoms): 33 s (50 k-points, 2 steps) and 35 s (9 k-points, 10 steps) on 16 vCPUs (AMD EPYC).", "r²SCAN+rVV10 single point with band energies, 2 runs (35 atoms, 12 k-points): 37 s (bands at 48 k-points) and 47 s (bands at 47 k-points) on 16 vCPUs (AMD EPYC).", "r²SCAN+rVV10+SOC single point with band energies (35 atoms, 9 k-points, bands at 12 k-points): 44 s on 16 vCPUs (AMD EPYC).", "Together these used 61 vCPU-minutes."]}}